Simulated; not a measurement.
{"formula": "Ba6Fe8S15", "space_group": "I4/m", "property": "band gap", "method": {"name": "HSE06, without phonons or spin–orbit coupling", "program": "dft", "known_error": "In our tests on 44 magnetic insulators of 3d metals, HSE06 missed the measured gap, mostly an edge of absorption, by 0.7 eV on average, and was usually too wide."}, "notes": ["Whether the gap is direct is judged in the zone of the magnetic cell, which is twice as large as the crystal's primitive cell and folds its bands.", "HSE06 can open a false gap in a magnetic chalcogenide, pnictide or intermetallic compound of V, Cr, Fe, Co or Ni that is really a metal, or make a real gap far too wide: in one of our tests three times the measured one.", "The remaining notes are on the crystal's structure and ground state.", "r²SCAN's large moments can open a gap in a chalcogenide or pnictide of Fe, Co or Ni that is really a metal, as FeSe is, though a real gap may also be over twice as wide.", "r²SCAN can choose the wrong magnetic order, or give one to a crystal that really has none."], "caution": "Some of these results are doubtful; see the notes after them.", "values": {"band_gap_eV": 1.16, "gap_type": "indirect, but nearly direct", "least_direct_gap_eV": 1.18}, "structure": {"cell": {"a": 11.55, "c": 10.15}, "sites": [["Ba", "4e", 0, 0, 0.3044], ["Ba", "8h", 0.1266, 0.2516, 0], ["Fe", "16i", 0.0636, 0.3452, 0.3703], ["S", "2a", 0, 0, 0], ["S", "4c", 0, 0.5, 0], ["S", "8h", 0.3065, 0.6105, 0], ["S", "16i", 0.078, 0.7233, 0.2304]], "relaxed_in": "r²SCAN", "starting_structure": "a measured one from the Crystallography Open Database"}, "ground_state": {"method": "r²SCAN", "program": "dft", "energy_above_hull_meV_per_atom": 14, "band_gap_eV": 0.36, "magnetic_order": "antiferromagnetic"}, "notes_on_the_results": {"notes": ["HSE06's state is the lower of two that were found with the d or f orbitals filled differently, by 8 meV per atom."]}, "run_times": {"this_property": ["HSE06 single point with band energies, 2 runs (58 atoms, 4 k-points, bands at 3 k-points, spin-polarised): 32 min to 1.9 h each on 32 vCPUs (AMD EPYC).", "PBEsol+U single point (58 atoms, 2 k-points, spin-polarised): 2.1 min on 4 vCPUs (AMD EPYC).", "PBEsol+U search for the lowest filling of the orbitals (58 atoms, 2 k-points, spin-polarised, light settings): 7.6 min on 16 vCPUs (AMD EPYC).", "PBEsol+U single point (58 atoms, 2 k-points, spin-polarised): 38 s on 4 vCPUs (AMD EPYC).", "Together these used 81 vCPU-hours."]}}